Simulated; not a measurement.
{"kind": "a ferroelectric domain wall in a random alloy", "material": "Hf₀.₆₂₅Zr₀.₃₇₅O₂", "phase": "the polar orthorhombic phase (Pca2₁), with its long axis a, its polar and spacer layers of oxygen stacked along b, and its polar axis c. Its non-polar parent is taken as the cubic fluorite", "condition": "on its own relaxed lattice", "wall": "180° wall on (010), with the tetragonal pattern kept and the polar layers in register", "domains": "B is A under the operation (−a,b,−c) about a cation's site of the cubic fluorite. The tetragonal pattern is the oxygen columns' alternating shift along a.", "route": "As the wall moves, each oxygen stays within its own tetrahedron of cations.", "method": "Plane-wave PAW DFT at 0 K, with no applied field and no zero-point energy, in the DFT code, whose builds are named with the runs below. The main method is r²SCAN+rVV10, on whose forces the structures were relaxed. The periodic cell has 216 sites and two walls, and is 45 Å long. It holds one random arrangement (number 1), with the guests spread evenly over the planes, and its lattice is the single domain's, relaxed in the host's shape. The wall's energy is the mean of four walls, from two cells in which the domains have changed places, so that the alloy's local preference for either domain cancels. One wall was then put at four places, 5.0 Å apart, which climbing elastic bands join. The learned potential PET-MAD proposed starts and steps. It relaxed 6 shaken copies of each single domain, 11 of each place of the wall and several starting paths for each band, and DFT tried the lowest. A copy of a single domain in which a row had reversed wasn't counted, though in a rich alloy one can be lower. The values in r²SCAN, PBEsol, LDA and HSE06 are single points on the main method's structures, stretched as each one's lattice of the pure host is, which tend to agree better than separate relaxations would. At this wall the LDA can favour the form halfway through a step, where it usually has no point. So its barriers, which count from a band's ends, can lie far under its highest climbs, as they did by 21 to 69% in three alloys that are rich in Zr. In a rich alloy the pure host's stretch leaves the other methods under stress. The DFT code's energies are on a shifted 2×2×1 k-mesh, at a cutoff of 540 eV (510 in HSE06). Its search for lower electronic states was on for each of those points, which were closed shells, without spin. No mean is given in the LDA.", "numerical_checks": "One arrangement in a small cell is only a sample. Along one series of AlScN the wall's energy strayed from a smooth trend by up to about 20%. Barriers hold only for the cell that is named, since in AlN eight lone defects' effects on one changed by 100% of their mean size, on average, in a cell of twice the area.", "series": ["The 180° wall on (010), with the tetragonal pattern kept and the polar layers in register, moving so that each oxygen stays within its own tetrahedron of cations, in HfO₂ alloyed with Zr, in arrangement 1, changing the share of its Hf that is replaced", "The 180° wall on (010), with the tetragonal pattern kept and the polar layers in register, moving so that each oxygen stays within its own tetrahedron of cations, in HfO₂ with about 38% of its Hf replaced, in arrangement 1, changing the guests"], "lab_check": "No measured wall energy, barrier or binding energy was found for HfO₂ or ZrO₂, so these values are unchecked. Of the first twelve 180° walls calculated in Hf₀.₅Zr₀.₅O₂, the main method's lowest is the one that is locally Pbca, which is the one that has been imaged (PMC8814215). That is a weak test, since earlier calculations agree. A preprint's line scans find more La at two of HfO₂'s walls than in the domains (arXiv:2603.15041), and our mark, set beforehand, was that La paired with a vacancy binds by over 0.05 eV at more than half of the walls. It does so at four of the six that were calculated, one of them by only 0.07 eV, and the other two give no binding, since the vacancy hops. That too is weak, as it tests only a sign, and our rule for telling a hop was settled after those runs.", "wall_energy_mJ_per_m2": {"r²SCAN+rVV10": 393, "r²SCAN": 359, "PBEsol": 368, "LDA": 416, "HSE06": 343}, "mean_barrier_of_the_three_steps_in_both_directions_mJ_per_m2": {"r²SCAN+rVV10": 48, "r²SCAN": 52, "PBEsol": 45, "HSE06": 50}, "agreement": "The methods agree on the sign of the wall's energy, and span 18% of the largest value. The methods agree on the sign of the mean barrier to one step of the wall, and span 13% of the largest value.", "frame": "The wall lies in the xy plane, with the domain A above it and B below, and a step moves it upwards, so that B grows. From the non-polar parent, A's cations are shifted against its anions towards +x, and B's towards −x, and at a 90° wall both towards +z as well. A row is a line of atoms along x.", "steps": [{"band": 1, "cations_beside_the_oxygens_that_move": {"Hf": 5, "Zr": 3}, "barrier_upwards_and_downwards_eV": {"r²SCAN+rVV10": [0.171, 0.149], "r²SCAN": [0.185, 0.164], "PBEsol": [0.158, 0.141], "LDA": [0.121, 0.098], "HSE06": [0.173, 0.161]}}, {"band": 2, "cations_beside_the_oxygens_that_move": {"Zr": 3, "Hf": 5}, "barrier_upwards_and_downwards_eV": {"r²SCAN+rVV10": [0.162, 0.159], "r²SCAN": [0.175, 0.173], "PBEsol": [0.151, 0.149], "LDA": [0.112, 0.11], "HSE06": [0.167, 0.167]}}, {"band": 3, "cations_beside_the_oxygens_that_move": {"Hf": 5, "Zr": 3}, "barrier_upwards_and_downwards_eV": {"r²SCAN+rVV10": [0.147, 0.174], "r²SCAN": [0.161, 0.186], "PBEsol": [0.139, 0.161], "LDA": [0.099, 0.126], "HSE06": [0.158, 0.174]}}], "in_r²SCAN+rVV10": {"lattice_Å": {"a": 5.246, "b": 5.034, "c": 5.058}, "shift_between_the_domains_as_a_share_of_the_pure_host's": 0.999, "wall's_area_in_the_cell_Å2": 53.1, "pure_host's_wall_energy_mJ_per_m2": 420, "bonds_and_charges": {"about": "An ion's neighbours are the counter-ions within 1.27 times the mean of its three shortest bonds.", "in_a_single_domain": {"O": {"least_and_most_Bader_charge": [-1.38, -1.34]}, "Hf": {"ions_by_number_of_neighbours": {"7": 45}, "shortest_mean_longest_bond_Å": [2.022, 2.145, 2.24], "least_and_most_Bader_charge": [2.73, 2.73]}, "Zr": {"ions_by_number_of_neighbours": {"7": 27}, "shortest_mean_longest_bond_Å": [2.029, 2.158, 2.257], "least_and_most_Bader_charge": [2.69, 2.7]}}, "within_2.9_Å_of_the_walls": {"O": {"least_and_most_Bader_charge": [-1.38, -1.32]}, "Hf": {"ions_by_number_of_neighbours": {"7": 12}, "shortest_mean_longest_bond_Å": [2.011, 2.161, 2.425], "least_and_most_Bader_charge": [2.73, 2.74]}, "Zr": {"ions_by_number_of_neighbours": {"7": 4}, "shortest_mean_longest_bond_Å": [2.024, 2.177, 2.417], "least_and_most_Bader_charge": [2.69, 2.69]}}}}, "gap_on_the_k-mesh,_which_misses_Γ,_in_a_single_domain_and_with_the_walls_eV": {"r²SCAN+rVV10": [4.8, 4.61], "HSE06": [5.92, 5.72]}, "structure_in_r²SCAN+rVV10": {"about": "The atoms within 2.9 Å of the plane where the domains were joined, in Å.", "cell": [[5.058, 5.246, 0.0], [-5.058, 5.246, 0.0], [0.028, -0.014, 45.492]], "atoms": ["O 1.712 1.861 -2.837", "O -0.842 6.039 -2.805", "O 1.794 4.509 -2.243", "O 4.331 3.375 -2.256", "O 1.690 7.093 -2.797", "O -0.801 0.781 -2.820", "O -3.260 4.517 -2.249", "O -0.745 3.367 -2.263", "Hf 0.081 -0.093 -1.222", "Zr 2.618 2.688 -1.219", "Zr 0.085 5.180 -1.212", "Hf -2.440 2.724 -1.229", "O 1.274 1.132 -0.001", "O -1.254 6.721 0.037", "O 1.284 3.687 0.010", "O 3.817 4.175 0.008", "O 1.275 6.398 0.038", "O -1.260 1.468 -0.027", "O -3.777 3.690 -0.003", "O -1.257 4.176 -0.001", "Zr -0.072 2.691 1.220", "Hf -2.593 5.152 1.223", "Hf -0.048 7.964 1.225", "Hf 2.474 5.149 1.218", "O 0.809 1.856 2.839", "O -1.722 6.008 2.831", "O 0.773 4.512 2.262", "O 3.290 3.360 2.252", "O 0.817 7.115 2.839", "O -1.704 0.778 2.817", "O -4.314 4.521 2.246", "O -1.790 3.367 2.257"]}, "run_times": ["r²SCAN+rVV10 relaxation of the unit cell, with starts or steps proposed by the learned potential PET-MAD, and its Berry phases (12 atoms): 73 s on 8 vCPUs (AMD EPYC).", "r²SCAN+rVV10 relaxations and elastic bands of a clean wall in the DFT code, with starts or steps proposed by the learned potential PET-MAD (108 atoms): 2,751 s on 8 vCPUs (AMD EPYC).", "r²SCAN+rVV10 single points, with a search for lower electronic states (108 atoms): 905 s on 8 vCPUs (AMD EPYC).", "r²SCAN+rVV10 relaxations of the alloy's two single domains, in the DFT code, with starts or steps proposed by the learned potential PET-MAD (216 atoms): 506 s on 16 vCPUs (AMD EPYC).", "r²SCAN+rVV10 relaxations of the alloy with the wall at one place, in the DFT code, with starts or steps proposed by the learned potential PET-MAD, 5 runs (216 atoms): 233 to 357 s each on 16 vCPUs (AMD EPYC).", "r²SCAN+rVV10 elastic bands of one step of the wall, in the DFT code, with starts or steps proposed by the learned potential PET-MAD, 3 runs (216 atoms): 1,295 to 1,372 s each on 16 vCPUs (AMD EPYC).", "r²SCAN+rVV10 single points, with a search for lower electronic states (216 atoms): 3,085 s on 16 vCPUs (AMD EPYC).", "r²SCAN relaxation of the unit cell, with starts or steps proposed by the learned potential PET-MAD, and its Berry phases (12 atoms): 61 s on 8 vCPUs (AMD EPYC).", "r²SCAN single points, with a search for lower electronic states (216 atoms): 2,361 s on 16 vCPUs (AMD EPYC).", "PBEsol relaxation of the unit cell, with starts or steps proposed by the learned potential PET-MAD, and its Berry phases (12 atoms): 63 s on 8 vCPUs (AMD EPYC).", "PBEsol single points, with a search for lower electronic states (216 atoms): 702 s on 16 vCPUs (AMD EPYC).", "LDA relaxation of the unit cell, with starts or steps proposed by the learned potential PET-MAD, and its Berry phases (12 atoms): 55 s on 8 vCPUs (AMD EPYC).", "LDA single points, with a search for lower electronic states (216 atoms): 522 s on 16 vCPUs (AMD EPYC).", "HSE06 relaxation of the unit cell, with starts or steps proposed by the learned potential PET-MAD (12 atoms): 63 s on 8 vCPUs (AMD EPYC).", "HSE06 single points, with a search for lower electronic states (216 atoms): 298 s on one H200."]}